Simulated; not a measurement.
{"formula": "Sc2Ge2O7", "space_group": "C2/m", "property": "point defect", "of": {"defect": "Fe on Sc's site"}, "method": {"name": "r²SCAN supercell at one k-point, searched from several starting structures in PBEsol, relaxed in VASP, given its energies by single points in our DFT code, corrected for its size, and set against HSE06's band edges", "program": "VASP 6.6.1 for the supercells' structures, with our DFT code for their energies, our DFT code for the band edges and the permittivity, and pydefect 0.10.1 for the correction", "known_error": "Twenty-nine levels of Ti to Cu, nearly all in tetrahedral semiconductors, were 0.2 eV from measured ones on average, but both in gaps of over 3.5 eV were 0.8 too high; formation energies were 0.5 eV off for Schottky and Frenkel pairs, nearly all in halides, and a like calculation of neutral oxygen vacancies was 0.8 eV off. All those tests but the oxygen vacancies' had VASP's energies for the supercells, and not our DFT code's. The cells weren't relaxed again in our DFT code, which would usually change the energies only slightly. A capture's relaxation and emission peak are more sensitive to that."}, "notes": ["Those differ slightly, which adds to the error of any difference between the runs, and can by itself fail a check.", "Charges from +3 to −3 were calculated, in a supercell of 66 atoms whose images lie 9.8 Å apart. There, at one mean-value k-point, away from Γ, VASP relaxed 36 defect structures with PBEsol, and then, with r²SCAN, the best at each charge that the defect held. A relaxation stops, often at its first step in the second functional, once it is predicted to gain under 4 meV more in the first or 8 meV in the second, and that gain is counted. One that runs out of steps may have up to 50 meV left. The size correction (after Kumagai and Oba) uses a static permittivity of 12 to 43 by axis.", "The remaining notes are on the crystal's structure and ground state.", "The gap in r²SCAN is typically 20 to 30% too narrow, by our tests."], "caution": "Some of these results are doubtful; see the notes after them.", "structure": {"cell": {"a": 6.569, "b": 8.696, "c": 4.921, "beta": 102.68}, "sites": [["Sc", "4g", 0, 0.3093, 0], ["Ge", "4i", 0.2369, 0, 0.4039], ["O", "2c", 0, 0, 0.5], ["O", "4i", 0.4128, 0, 0.7296], ["O", "8j", 0.2382, 0.1669, 0.2046]], "relaxed_in": "r²SCAN", "starting_structure": "a calculated one from the Open Quantum Materials Database"}, "values": {"host_band_gap_eV": 6.33, "stable_charges": [3, 2, 1, 0, -1, -3], "further_charges_may_be_stable": true, "transition_levels": [{"charges": "+3/+2", "above_valence_band_eV": 0.58, "below_conduction_band_eV": 5.75}, {"charges": "+2/+1", "above_valence_band_eV": 1.2, "below_conduction_band_eV": 5.13}, {"charges": "+1/0", "above_valence_band_eV": 1.41, "below_conduction_band_eV": 4.92}, {"charges": "0/-1", "above_valence_band_eV": 3.96, "below_conduction_band_eV": 2.37}, {"charges": "-1/-3", "above_valence_band_eV": 6.26, "below_conduction_band_eV": 0.07}], "formation_energy_with_fermi_level_at_valence_band_top_eV": {"+3": -2.62, "+2": -2.04, "+1": -0.84, "0": 0.57, "-1": 4.53, "-2": 11.0, "-3": 17.06}, "formation_energy_with_fermi_level_in_mid_gap_eV": 0.57, "growth_for_these_energies": {"favours_the_defect": "most", "chemical_potentials_from_elements_at_0_K_eV": {"Fe": -0.65, "Sc": -6.18}, "in_equilibrium_with": ["solid GeO₂ from the Materials Project", "solid Fe₂O₃ from the Materials Project"]}, "unpaired_electrons": {"+3": 2, "+2": 3, "+1": 4, "0": 5, "-1": 4, "-3": 0}, "capture_of_a_carrier": {"charge_before": -1, "captures": "hole", "zero_phonon_line_eV": 3.96, "relaxation_energy_eV": 1.02, "mean_phonon_energy_meV": 70, "huang_rhys_factor": 14.5, "classical_barrier_to_nonradiative_capture_eV": 2.13, "emission_peak_if_radiative_eV": 2.94, "emission_width_at_300_K_eV": 0.67}}, "ground_state": {"method": "r²SCAN", "program": "our DFT code", "energy_above_hull_meV_per_atom": 11, "magnetic_order": "none"}, "notes_on_the_results": {"notes": ["The perfect crystal gains by a distortion that a defect or a carrier set off in another calculation, so it is probably unstable at 0 K, and these numbers are for the undistorted form.", "Aligned by the mean electrostatic potential, HSE06's valence-band top lies 0.78 eV below r²SCAN's, and its conduction-band bottom 0.45 eV above r²SCAN's, whose gap is 5.11 eV with the supercell's settings. Unless it is said below, a deep level stays put while those edges move, so its depth changes by that edge's shift.", "The formation energies and levels are from single points in our DFT code with r²SCAN, at the same k-point, on the structures that VASP relaxed: the perfect cell's and the defect's at charges of +3, +2, +1, 0, −1, −2 and −3. The elements' energies are our DFT code's too, as the chemical potentials are. The structures, the spins, the orbitals that decide which states count and the relaxation that follows a capture are VASP's. So are r²SCAN's own gap and band edges above, and the energy by which the perfect crystal traps a carrier, which therefore compares only roughly with the energies here.", "The level (−1/−3) takes more than one electron at once (negative U), and there the charge −2 lies 0.20 eV higher.", "At a charge of −1, with four unpaired electrons and 94% of the atoms' spin on one Fe, it has 6 O at 2.09 to 2.24 Å, where Sc had 6 O at 2.07 to 2.18 Å. At a charge of 0, with five unpaired electrons and 86% of the atoms' spin on one Fe, it has 6 O at 1.96 to 2.19 Å, where Sc had 6 O at 2.07 to 2.18 Å. At a charge of +1, with four unpaired electrons and 86% of the atoms' spin on one Fe, it has 6 O at 1.80 to 2.23 Å, where Sc had 6 O at 2.07 to 2.18 Å, and 2 O atoms have moved 0.6 to 0.8 Å off their sites. At a charge of −3, it has 4 O at 1.98 to 2.04 Å and 1 Ge at 2.30 Å, where Sc had 6 O at 2.07 to 2.18 Å (of which 2 O are now 2.82 to 3.72 Å away), and lies 0.9 Å off the site, and one O atom has moved 1.4 Å off its site. At a charge of +2, with three unpaired electrons and 80% of the atoms' spin on one Fe, it has 6 O at 1.76 to 2.00 Å, where Sc had 6 O at 2.07 to 2.18 Å, and 3 O atoms have moved 0.6 to 0.8 Å off their sites.", "These energies put the crystal 3 meV per atom above its competing phases of other formulas, which is within the functional's error, so it is taken as level with them, which narrows the chemical potentials' range or fixes them.", "At a charge of −1 the defect can capture a hole from the valence-band top, which frees 3.96 eV. The atoms then move, by 2.3 amu^½ Å in mass-weighted distance, and give 1.02 eV to phonons, so the emission peaks at 2.94 eV. Of that relaxation, 0.48 eV is the correction for the cell's size, mostly for the ions' polarisation beyond it. The motion and its forces are only those within the cell. By the forces that set off that motion, the phonons' mean energy is 70 meV, and so the Huang–Rhys factor is 15. That makes the band 0.63 eV wide at half its height in the cold, and 0.67 eV at 300 K. The two states' parabolas cross 2.1 eV up, which is the classical barrier to capture without light. Any error in HSE06's gap passes into these energies. Stiff modes rule the phonons' mean energy, so the Huang–Rhys factor is a lower bound. This isn't the light of a transition within Fe's own d or f shells, which wasn't calculated. The hole is taken from its band's edge, though by this method it first traps itself in this crystal, by 1.42 eV, which would lower the zero-phonon line by as much. In our tests in GaN, this method's emission peaks were 0.15 to 0.9 eV too low.", "At a charge of −3 at least one starting structure didn't settle, or rearranged the whole cell, and is left out. Where Fe has a partly filled d or f shell, its levels are less sure, since r²SCAN misplaces such a shell. That near the conduction-band bottom, and at so high a charge, (−1/−3) may not lie in the gap at all, given the error of the correction for the cell's size. Not every starting structure settled in the search for a distortion that traps a hole at a charge of −3, so a lower state at a charge of −2 may have been missed.", "These further numbers aren't settled. At a charge of −2 the search for a trapped hole found one that is bound by 4.34 eV, but its level reached the gap's other edge, where this method can't follow it. The distortion that traps the hole costs 1.10 eV, so that its light would peak at 0.89 eV.", "O₂ is taken as no richer than at 1000 K and 1 bar, and all else is at 0 K. With the Fermi level less than 1.02 eV above the valence-band top, or less than 1.80 eV below the conduction-band bottom, its energy is below zero, so it would form until it had pushed the Fermi level back.", "The level (+3/+2) lies inside r²SCAN's own valence band, and would leave the gap if it moved with that edge to HSE06's. The level (−1/−3) lies inside r²SCAN's own conduction band, and would leave the gap if it moved with that edge to HSE06's. By this method, the last hole at a charge of +3, +2 and +1 is bound hardly more deeply, if at all, than one that traps itself in the perfect crystal, which gains 1.42 eV with its self-interaction avoided. So it may belong or pass to the host, and those charges may not be stable. By this method, the last electron at a charge of −3 is bound hardly more deeply, if at all, than one that traps itself in the perfect crystal, which gains 1.15 eV with its self-interaction avoided. So it may belong or pass to the host, and that charge may not be stable. The charge +1 is stable by only 0.11 eV, which is within this method's error, so it may not be stable at all. Its structure at a charge of +3 isn't described here, and may differ by bonds that are broken or made. No charge more positive than +3 was calculated, though it may reach one, so a level may be missing, and the formation energy too high. Only the nearest neighbours are listed, so longer bonds may be left out. HSE06 often makes so wide a gap too narrow, by a few tenths of an eV or, in the widest, by over 2 eV, so levels may lie further from one edge or both than is given, and one just inside the true gap may be missed. The edges' error also passes into the formation energies of charged states, and of those with a shallow or localised carrier.", "The remaining notes are on the crystal's structure and ground state.", "The crystal lies 11 meV per atom above another structure of this formula, one from the Materials Project in space group Fd-3m."]}, "run_times": {"this_property": ["Our DFT code, r²SCAN single point (11 atoms, 80 k-points): 5 s on 4 vCPUs (AMD EPYC).", "Our DFT code, HSE06 single point with band energies (11 atoms, 48 k-points, bands at 2 k-points): 27 s on 16 vCPUs (AMD EPYC).", "Our DFT code, r²SCAN single point with band energies (11 atoms, 144 k-points, bands at 4 k-points): 7 s on 4 vCPUs (AMD EPYC).", "Our DFT code, r²SCAN DFPT Γ-point phonons, permittivity and Born charges with their ground state (11 atoms, 80 k-points, further k-points of its own for the field's response): 20 s on 16 vCPUs (AMD EPYC).", "pydefect, finite-size charge corrections, 46 runs: 2 to 6 s each on 4 vCPUs (AMD EPYC), summing to 2.0 min.", "Our DFT code, r²SCAN single point, 8 runs (66 atoms, 1 k-point): from 24 s to 2.5 min (spin-polarised, charged cell) on 4 vCPUs (Intel Xeon), summing to 10 min.", "Its runs, timed or not, include those on the perfect crystal, and any on an element, but not those behind its hull of competing phases."]}}